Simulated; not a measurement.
{"formula": "CsBiO3", "space_group": "R-3", "property": "Bader charges", "method": {"name": "r²SCAN, with Bader's analysis of the density", "program": "our DFT code", "known_error": "In our tests on over 100 crystals, our DFT code's and VASP's mean charges of an element differed by 0.01 e in the median, and by about 0.3 e at most, in perchlorates, where our DFT code's match a calculation with all the electrons."}, "notes": ["A Bader charge is not an oxidation state: in a salt it's usually smaller, and in an alloy it also counts how the atoms share the space.", "Our own script averages the atoms' charges, and gives any maximum of the density on a bond between two like atoms of a non-metal or metalloid to those atoms.", "The values leave out spin–orbit coupling.", "The remaining notes are on the crystal's structure and ground state.", "The gap in r²SCAN is typically 20 to 30% too narrow, by our tests."], "structure": {"cell": {"a": 5.794, "c": 20.893}, "sites": [["Cs", "6c", 0, 0, 0.1332], ["Bi", "6c", 0, 0, 0.335], ["O", "18f", 0.0036, 0.419, 0.9408]], "relaxed_in": "r²SCAN", "starting_structure": "a calculated one from the Open Quantum Materials Database"}, "values": {"mean_charges_e": {"Cs": 0.88, "Bi": 2.53, "O": -1.14}, "mean_basin_volumes_Å3": {"Cs": 33.6, "Bi": 13.8, "O": 16.9}}, "ground_state": {"method": "r²SCAN", "program": "our DFT code", "energy_above_hull_meV_per_atom": 0, "magnetic_order": "none"}, "notes_on_the_results": {"notes": ["The basins leave out 3% of the cell, where the density is under 0.001 electrons per bohr³."]}, "run_times": {"this_property": ["Our DFT code, r²SCAN single point with Bader charges (10 atoms, 196 k-points): 18 s on 4 vCPUs (Intel Xeon)."]}}